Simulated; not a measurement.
{"reaction": "[MgEt2]2 → 2 MgEt2", "what": "Splitting the dimer of diethylmagnesium, in the gas", "ligands": {"Et": "ethyl"}, "about": "Each species is calculated as one uncharged molecule in vacuum, in its lowest form found, whatever its form in a real solid, liquid or vapour. Molecules are chosen to fill series, and some have never been made.", "series": ["Splitting the dimer of MEt2, in the gas", "Splitting the dimer of MgZ2, in the gas"], "method": {"program": "The DFT code, in Gaussian basis sets, with all electrons and scalar relativity (X2C).", "structures": "Shapes, conformers and spins were searched with the learned potential OrbMol-v2. The lowest few of each spin were then relaxed in PBE0-D3(BJ), which also gave the harmonic vibrations. That used x2c-TZVPPall on C and H, and the energies' basis on other atoms.", "energies": "Single points on those structures, each with a search for lower electronic states, in x2c-TZVPPall (quadruple zeta from K on) with added diffuse functions, and with no counterpoise correction. Open shells are unrestricted, and so is a singlet where that lowers it. Each species has the spin that is lowest in ωB97M-V, which is the main method. ωB97M(2) is a double hybrid.", "CCSD(T)": "On restricted Hartree–Fock orbitals, in x2c-TZVPPall, plus MP2's change on going to x2c-QZVPPall with added diffuse functions. Hf to Hg instead have cc-pwCVTZ-PP and cc-pwCVQZ-PP, with core potentials. The valence is correlated, with any shells just under it, and the rest is frozen. It isn't extrapolated to a complete basis.", "thermal_terms": "An ideal gas at 1 bar, of rigid rotors with PBE0-D3(BJ)'s unscaled harmonic vibrations. The entropy of modes under about 100 cm⁻¹ is damped by Grimme's formula. Only one conformer counts, so entropies and free energies of floppy molecules are rough. All the methods share these terms, and the spin–orbit shift.", "charges_and_bond_orders": "Intrinsic charges and spin populations come from the DFT code's own form of intrinsic atomic orbitals, and bond orders are Wiberg–Mayer indices in similar orbitals.", "spin_orbit_coupling": "Only degenerate radicals' first-order lowering is counted, from their PBE0 orbitals, or for a free atom from the DFT code's built-in PBE atom."}, "check_against_measurements": "This reaction counts as unchecked, as the check had too few cases like it. On 20 measured enthalpies of splitting dimers (halides of Li, Na, K, Al, Ga, In, Sn and Fe, and Al2Me6), ωB97M-V is off by a mean of 5 kJ/mol (3.1%), and passes the marks that were set beforehand.", "check_of_the_search": "Of 139 random reactions that were searched again, with 2.5 times the effort and other random starts, 0 of 263 species and 2 of 32 saddles came out over 4 kJ/mol lower. The largest fall in a barrier was 41 kJ/mol (13%). The reaction enthalpies moved by a mean of 0.1 kJ/mol (0.04%). That leaves out 1 whose repeat hadn't ended.", "products_less_reactants": {"enthalpy_at_298_K_kJ_per_mol": {"ωB97M-V": 108.9, "PBE0-D3(BJ)": 118.5, "r²SCAN-D4": 124.4, "ωB97M(2)": 106.2, "CCSD(T)": 117.1}, "agreement": "The 5 values agree on its sign. They span 18 kJ/mol, or 17% of ωB97M-V's.", "its_parts_kJ_per_mol": {"ωB97M-V electronic energy": 113.7, "spin–orbit shift": 0.0, "PBE0-D3(BJ) zero-point energy": -4.0, "heating to 298 K": -0.7}, "PBE0-D3(BJ)_entropy_at_298_K_J_per_mol_K": 181, "ωB97M-V_Gibbs_energy_at_1_bar_kJ_per_mol": {"298 K": 55, "500 K": 16, "700 K": -22}, "D3(BJ)_dispersion's_part_of_PBE0's_value_kJ_per_mol": 24.2}, "ceilings_on_the_rate": {"method": "A rough ceiling, as no path was searched: the equilibrium constant, times the rate at which the two products would rejoin if every collision of hard spheres 5 Å across did so, and at most kT/h. A barrier to rejoining, a change of spin or the need to line up makes the real rate lower, perhaps by powers of ten. It's the forward rate alone, in the high-pressure limit, so a small molecule at a reactor's pressure can be far slower, and a surface far faster. The rates aren't checked against measurements, and an error of 10 kJ/mol changes one 8-fold at 300 °C. The methods share their entropies, whose error can be tenfold too, and isn't in the spread.", "200 °C": {"log10_of_the_rate_per_s": {"ωB97M-V": 7.1, "PBE0-D3(BJ)": 6.1, "r²SCAN-D4": 5.4, "ωB97M(2)": 7.4, "CCSD(T)": 6.2}, "spread_across_methods_in_powers_of_ten": 2.0, "in_ωB97M-V": {"set_by": "the products' parting", "ΔH_kJ_per_mol": 106, "log10_of_the_prefactor_of_exp(−ΔH/RT)_per_s": 18.9}}, "300 °C": {"log10_of_the_rate_per_s": {"ωB97M-V": 9.3, "PBE0-D3(BJ)": 8.4, "r²SCAN-D4": 7.8, "ωB97M(2)": 9.5, "CCSD(T)": 8.5}, "spread_across_methods_in_powers_of_ten": 1.7, "in_ωB97M-V": {"set_by": "the products' parting", "ΔH_kJ_per_mol": 105, "log10_of_the_prefactor_of_exp(−ΔH/RT)_per_s": 18.8}}, "400 °C": {"log10_of_the_rate_per_s": {"ωB97M-V": 10.7, "PBE0-D3(BJ)": 10.0, "r²SCAN-D4": 9.5, "ωB97M(2)": 11.0, "CCSD(T)": 10.1}, "spread_across_methods_in_powers_of_ten": 1.4, "in_ωB97M-V": {"set_by": "the products' parting", "ΔH_kJ_per_mol": 103, "log10_of_the_prefactor_of_exp(−ΔH/RT)_per_s": 18.7}}}, "species": [{"species": "[MgEt2]2", "name": "diethylmagnesium dimer", "formula": "C8H20Mg2", "spin": "singlet", "starts_relaxed": {"by the learned potential": 72, "by DFT, until clearly higher": 2}, "in_PBE0-D3(BJ)": {"bonds_to_the_centre": [{"ligand": "Et", "count": 2, "distances_Å": {"Mg–C": 2.097}, "bond_order": 0.5, "relaxed_force_constant_N_per_m": 154, "ligand's_intrinsic_charge_e": -0.68}, {"ligand": "Et", "count": 2, "binds": "bridging", "distances_Å": {"Mg–C": [2.242, 2.248]}, "sum_of_those_bonds'_orders": 0.38, "ligand's_intrinsic_charge_e": -0.76}], "angles_degrees": {"C–Mg–C": [107, 122, 131]}, "distance_between_the_centres_Å": 2.683, "bond_order_between_the_centres": 0.03, "centre's_charge_e": {"intrinsic": 1.44, "Bader": 1.61}, "dipole_moment_D": 0.58, "highest_filled_level_eV": -6.05, "orbital_gap_eV": 5.22, "zero_point_energy_kJ_per_mol": 670.2, "entropy_at_298_K_J_per_mol_K": 572, "strongest_harmonic_infrared_bands_[cm⁻¹,km/mol]": [[450, 157], [556, 310], [3005, 300], [3058, 113], [3081, 165]], "atoms_Å": "Mg 0.000 0.000 0.000; C -1.410 -2.544 -4.710; C -1.864 -1.163 -4.235; H -0.320 -2.634 -4.729; H -1.760 -2.790 -5.720; H -1.773 -3.342 -4.054; H -1.536 -0.403 -4.955; H -2.960 -1.108 -4.258; C 1.638 -1.559 -2.216; C 0.436 -1.787 -1.282; H 2.313 -0.789 -1.830; H 1.329 -1.222 -3.213; H 2.240 -2.459 -2.372; H 0.809 -2.188 -0.328; H -0.147 -2.640 -1.664; Mg -1.177 -0.622 -2.329; C 0.296 1.958 2.344; C 0.950 0.721 1.725; H 0.828 2.333 3.226; H 0.242 2.792 1.637; H -0.732 1.760 2.663; H 1.007 -0.077 2.475; H 1.997 0.945 1.483; C -0.700 2.417 -1.575; C -1.539 1.218 -1.099; H -1.221 3.374 -1.475; H 0.235 2.518 -1.011; H -0.413 2.321 -2.626; H -2.488 1.215 -1.655; H -1.888 1.418 -0.074"}}, {"species": "MgEt2", "name": "diethylmagnesium", "formula": "C4H10Mg", "spin": "singlet", "starts_relaxed": {"by the learned potential": 32, "by DFT, until clearly higher": 2}, "in_PBE0-D3(BJ)": {"bonds_to_the_centre": [{"ligand": "Et", "count": 2, "distances_Å": {"Mg–C": 2.104}, "bond_order": 0.49, "relaxed_force_constant_N_per_m": 148, "ligand's_intrinsic_charge_e": -0.68}], "angles_degrees": {"C–Mg–C": [179]}, "centre's_charge_e": {"intrinsic": 1.35, "Bader": 1.53}, "dipole_moment_D": 0.41, "highest_filled_level_eV": -5.89, "orbital_gap_eV": 5.23, "zero_point_energy_kJ_per_mol": 333.1, "entropy_at_298_K_J_per_mol_K": 377, "strongest_harmonic_infrared_bands_[cm⁻¹,km/mol]": [[555, 92], [591, 61], [3009, 221], [3064, 84], [3086, 102]], "atoms_Å": "Mg 0.000 0.000 0.000; C -1.788 -1.910 1.653; C -1.390 -0.438 1.518; H -2.243 -2.298 0.736; H -2.513 -2.083 2.457; H -0.928 -2.551 1.867; H -0.984 -0.080 2.473; H -2.287 0.170 1.351; C 1.889 -0.811 -2.314; C 1.393 0.403 -1.524; H 2.386 -1.544 -1.671; H 1.071 -1.339 -2.812; H 2.610 -0.544 -3.096; H 2.249 0.924 -1.079; H 0.950 1.132 -2.214"}}], "notes_on_the_results": {"remarks": ["The dimer is bridged by 2 Et."]}, "run_times": ["search over shapes, conformers and spins, with the learned potential OrbMol-v2, 2 runs (15 to 30 atoms): 70 to 412 s each on 4 vCPUs (AMD EPYC).", "PBE0-D3(BJ) relaxations and vibrations, in the DFT code (30 atoms): 222 s on 16 vCPUs (AMD EPYC).", "single points in four functionals, with PBE0's charges and bond orders, in the DFT code (30 atoms): 129 s on 16 vCPUs (AMD EPYC).", "PBE0-D3(BJ) relaxations and vibrations, in the DFT code (15 atoms): 75 s on 4 vCPUs (AMD EPYC).", "single points in four functionals, with PBE0's charges and bond orders, in the DFT code (15 atoms): 72 s on 4 vCPUs (AMD EPYC).", "CCSD(T) in a triple-zeta basis, and MP2 in a quadruple-zeta one, in the DFT code (30 atoms): 44 s on one H200.", "CCSD(T) in a triple-zeta basis, and MP2 in a quadruple-zeta one, in the DFT code (15 atoms): 61 s on 16 vCPUs (AMD EPYC)."]}